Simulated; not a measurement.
{"formula": "NaBe4SbO7", "space_group": "P6_3mc", "property": "band gap under pressure", "method": {"name": "r²SCAN, from cells of slightly less and more volume with the shape and atoms relaxed, at 0 K", "program": "dft", "known_error": "In our tests of r²SCAN on nine mostly stiff crystals without moments, the gap's dE/d ln V was on average 1.0 eV from the measured one and its dE/dP 7 meV per GPa, though a soft crystal's error per GPa can be many times that."}, "notes": ["The slopes leave out spin–orbit coupling, which can change them.", "The remaining notes are on the crystal's structure and ground state.", "The gap in r²SCAN is typically 20 to 30% too narrow, by our tests."], "structure": {"cell": {"a": 5.434, "c": 8.86}, "sites": [["Na", "2b", "1/3", "2/3", 0], ["Be", "2a", 0, 0, 0.0646], ["Be", "6c", 0.1657, 0.8343, 0.3125], ["Sb", "2b", "1/3", "2/3", 0.6254], ["O", "2a", 0, 0, 0.2504], ["O", "6c", 0.1614, 0.8386, 0.4972], ["O", "6c", 0.4954, 0.5046, 0.2544]], "relaxed_in": "r²SCAN", "starting_structure": "a measured one from the Crystallography Open Database"}, "values": {"gap_slope_with_pressure_meV_per_GPa": 53.1, "gap_slope_with_log_volume_eV": -10.6, "least_direct_gap_slope_with_log_volume_eV": -10.6, "hydrostatic_bulk_modulus_GPa": 199}, "ground_state": {"method": "r²SCAN", "program": "dft", "energy_above_hull_meV_per_atom": 0, "band_gap_eV": 4.57, "band_gap_with_spin_orbit_eV": 4.58, "magnetic_order": "none"}, "notes_on_the_results": {"notes": ["With 2% less and more volume (steps of 0.02 in ln V), and the shape and atoms relaxed, the pressure changes by +4.13 and −3.81 GPa, which is a bulk modulus of 199 GPa. Each 1% of volume changes a by 0.33% and c by 0.33%.", "The r²SCAN gap changes by +213 meV when squeezed and by −209 meV when stretched, so dE/d ln V is −10.55 eV and dE/dP is 53.1 meV per GPa.", "The gap stays direct, so the least direct gap has nearly the same slope."]}, "run_times": {"this_property": ["r²SCAN relaxation in a fixed cell, 5 runs (26 atoms, 245 k-points): from 14 s (2 steps) to 25 s (5 steps) on 16 vCPUs (AMD EPYC), summing to 88 s.", "r²SCAN single point with band energies, 3 runs (26 atoms, 75 k-points, bands at 27 k-points): 20 to 21 s each on 4 vCPUs (AMD EPYC), summing to 62 s.", "Together these used 28 vCPU-minutes."]}}